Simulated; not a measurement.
{"formula": "Cu7Ag", "space_group": "Fm-3m", "property": "dilute substitutional solute", "of": {"solute": "Al"}, "method": {"name": "r²SCAN supercell, relaxed in a fixed cell and corrected for its strain", "program": "dft", "known_error": "In pure non-magnetic metals, plain r²SCAN missed 22 measured heats of solution by 0.13 eV on average and up to 0.5, 32 changes of volume by 0.6 Å³ and up to 3.8, with transition metals' the worst, and 18 bindings with a vacancy by 0.07 eV and up to 0.2, and all three heats at saturation were 0.3 to 0.7 eV too high; no compound was checked."}, "notes": ["One atom of Al took the place of one of Ag or Cu in a supercell of 64 atoms that repeats every 10.3 Å, and the atoms were relaxed in the fixed cell. Each of three unlike sites was calculated.", "No site between the atoms was calculated. Each relaxation kept its starting symmetry, so a lower form with less would have been missed. Zero-point motion and the entropy of vibrations are left out.", "An element's sites are numbered in the order in which the structure lists them."], "values": {"replaces": "Ag", "heat_of_solution_from_its_element_eV": -1.28, "chemical_potential_of_the_replaced_atom_for_that_heat_from_its_element_eV": 0.0, "heat_of_solution_at_saturation_eV": -0.46, "change_of_volume_Å3_per_solute_atom": -4.0}, "structure": {"cell": {"a": 7.315}, "sites": [["Cu", "4a", 0, 0, 0], ["Cu", "24d", 0, 0.25, 0.25], ["Ag", "4b", 0.5, 0.5, 0.5]], "relaxed_in": "r²SCAN", "starting_structure": "an ordered model of a disordered alloy, made by putting other elements into a structure from the Materials Project or the Crystallography Open Database and relaxing it with the learned potential PET-OMat"}, "ground_state": {"method": "r²SCAN", "program": "dft", "energy_above_hull_meV_per_atom": 71, "magnetic_order": "none"}, "notes_on_the_results": {"notes": ["Its heat of solution on Ag is −1.28 eV, counted from fcc Al (space group Fm-3m), so dissolving it gives off heat. That is for the growth of the host that favours the solute most, with a chemical potential, counted from the element at 0 K, of 0.00 eV for Ag, in equilibrium with elemental Cu. It would be −0.78 eV on Cu1 and −0.67 eV on Cu2, in the growth that favours each. At saturation the heat on Ag is −0.46 eV, with chemical potentials, counted from the elements at 0 K, of −0.82 eV for Al and 0.00 eV for Ag, in equilibrium with elemental Cu and solid Cu₅Al from Alexandria. That heat depends on how stable solid Cu₅Al really is, for which only a predicted structure was used. With little or no cost even then, it may dissolve far beyond the dilute limit, or form a compound that isn't listed. The host lies 71 meV per atom above its competing phases, which set the chemical potentials. Its own atoms' are on average that much higher, and one element's may be several times that, which would shift the heats.", "Relaxing moves the nearest atoms: 12 Cu by 0.04 Å inwards on average. By the cell's stress and the host's bulk modulus, each atom of Al would shrink the crystal by 4.0 Å³, or 33% of a mean atom's volume. No moment was put on the solute.", "The remaining notes are on the crystal's structure and ground state.", "Another structure of this formula, one from OQMD in space group Pmmm, lies 20 meV per atom below the crystal."]}, "run_times": {"this_property": ["Choice of a supercell: 3 s on 16 vCPUs (AMD EPYC).", "r²SCAN single point, 3 runs (8 atoms, 12×12×12 k-mesh): 7 to 14 s each on 4 vCPUs (AMD EPYC), summing to 35 s.", "r²SCAN single point, 6 runs (64 atoms): from 31 s (3×3×3 k-mesh, spin-polarised) to 5.5 min (6×6×6 k-mesh) on 16 vCPUs, summing to 9.6 min.", "r²SCAN relaxation in a fixed cell, 6 runs (64 atoms, 3×3×3 k-mesh): from 18 s (4 steps) to 52 s (3 steps) on 16 vCPUs (AMD EPYC), summing to 3.5 min.", "Together these used 3.5 vCPU-hours.", "Its runs, timed or not, include those on the perfect crystal, but not any shared ones behind its elements' energies and its competing phases."]}}